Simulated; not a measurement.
{"material": "amorphous SiO₂/largely crystalline HfO₂ with an oxide layer of 75% V and 25% Nb", "family": "dipole layers between amorphous silica and largely crystalline hafnia", "design": {"dopant": "V", "codopant": "Nb", "share": 25}, "added_cations_1e14_per_cm2": {"Nb": 1.81, "V": 5.44}, "method": "Learned potentials made this structure. NEP89 quenched the two films, and PET-MAD relaxed them, and then, with every mass set to 25 u, melted the middle of the stack at 5000 K, held it at 3200 K for 4.5 ps, cooled it to 1400 K in 9 ps and then to 100 K, and relaxed it. r²SCAN at 500 eV (PAW, Γ point, dipole correction) then relaxed it for up to 12 steps, towards 0.12 eV/Å. Atoms tagged 0 stayed where the potentials put them, and those tagged 2 moved as one body. The undoped stacks' and crystalline oxides' values were calculated beforehand in the DFT code, with the same PAW files. A threshold shift is the vacuum step of a blank, which is the same stack with a layer of HfO₂, less this stack's.", "check_against_measurements": "This method missed its check: for six elements, differences between mean shifts were 0.32 V off, where 0.25 was allowed and predicting no change gives 0.44. That supports a large change's direction, and not its size. The other quantities are unchecked. No measured shift was compared for Nb. No measured shift was compared for V.", "limits": "There is no silicon channel, gate metal or fixed charge, and the layer was put at the interface by hand. The potentials have no explicit long-range electrostatics. PET-MAD's energies favour large dipoles more than r²SCAN's do, so it probably exaggerates differences between layers. The slab's free faces can set its gap. The melt's height is fixed by an assumed volume for each oxide, which the added thickness mostly repeats.", "note": "This is one small glass. Its step scatters from glass to glass by 0.6 to 1.2 V, depending on the layer, so only the mean of many is a prediction. A state's shares are as the DFT code divides it among the atoms, and another division would give other shares.", "zero_of_the_shifts": "The blank only adds HfO₂ to HfO₂, which should shift nothing, yet its vacuum step lies 0.26 ± 0.05 V from that of the stack with no layer, for an unknown cause. So the zero of these shifts is unsure by about that much, and those from the blank were mostly more negative than the measured ones.", "threshold_shift_of_all_cells_V": {"mean": -0.271, "standard_error": 0.072, "cells": 125, "mean_from_the_stack_with_no_layer": -0.012}, "r2SCAN": {"vacuum_step_hafnia_less_silica_eV": -0.563, "slab_gap_eV": 1.765, "highest_filled_state_shares": {"Si": 0.0, "O": 0.94, "Hf": 0.05, "V": 0.01, "Nb": 0.0}, "lowest_empty_state_shares": {"Si": 0.01, "O": 0.28, "Hf": 0.01, "V": 0.65, "Nb": 0.04}, "threshold_shift_V": -0.841, "largest_force_left_eV_per_angstrom": 0.078, "dopants": {"Nb": {"effective_coordination_number": 4.56, "oxygen_bond_angstrom": 1.904, "share_of_its_oxygens_on_Si": 0.4, "share_of_its_oxygens_on_Hf": 0.3}, "V": {"effective_coordination_number": 3.66, "oxygen_bond_angstrom": 1.704, "share_of_its_oxygens_on_Si": 0.14, "share_of_its_oxygens_on_Hf": 0.43}}, "Si_O_Si_bridges": 44, "oxygens_on_one_Si": 8, "O_O_bonds": 0}, "structure_from_the_learned_potentials": {"cell_angstrom": [10.5, 10.5, 30.0], "elements": "Si O Si O O Si Si O Si O O O O Si O Si O O O O Si O Si O O Si Si Si O O O O Si O O Si O O O Si O O O Si O Si O O O O O O O Si Si O O O O O O O Si Si Si O Si O O Si O O O Hf O O O Hf Hf O Hf O O O O O O O O O O Hf O O O Hf O O O Hf O O O O O Hf O O O Hf O Hf O Hf Hf O Hf O O O O O Hf Hf O Hf Hf O O O Hf O Hf Hf O O Hf O O O Hf O Hf Hf V O O O O O V V O V Nb O O O O Nb O O V O O V O O O O O O", "tags": "0000110001101111111110100001111010101101010011010100110011100000000011001221112122121221222111111121221122212212212212111222111122122112212221111111111111111111111111111111", "positions_angstrom": [[4.75, 7.036, 8.748], [2.42, 5.132, 6.002], [0.911, 1.338, 6.267], [9.968, 1.146, 5.498], [7.821, 8.532, 11.201], [7.53, 5.815, 9.398], [4.015, 5.354, 6.38], [6.361, 6.863, 8.958], [9.177, 10.267, 5.931], [9.954, 7.528, 12.232], [7.735, 0.34, 12.203], [8.077, 5.046, 8.101], [8.133, 8.958, 14.416], [3.806, 1.21, 10.977], [7.201, 4.828, 10.665], [3.759, 9.434, 13.128], [2.926, 4.421, 10.334], [9.625, 0.792, 14.261], [4.548, 0.842, 9.594], [10.251, 8.547, 9.768], [1.588, 4.732, 9.43], [4.184, 5.686, 7.989], [2.817, 7.36, 11.111], [8.884, 2.545, 8.213], [4.571, 6.675, 5.592], [6.017, 2.934, 6.355], [1.333, 4.062, 6.596], [8.198, 1.292, 10.939], [1.636, 6.317, 11.664], [9.605, 5.032, 12.038], [3.316, 8.012, 12.498], [9.097, 10.41, 7.571], [2.015, 3.291, 11.145], [2.568, 8.235, 5.611], [2.341, 1.802, 10.639], [8.727, 3.839, 7.24], [3.011, 9.72, 14.51], [7.007, 1.248, 9.863], [7.56, 3.459, 6.15], [0.231, 6.106, 12.532], [10.188, 4.301, 6.602], [8.421, 2.724, 11.63], [1.618, 2.688, 5.761], [0.97, 7.788, 8.964], [2.19, 8.298, 9.908], [9.231, 7.847, 10.792], [4.386, 8.223, 7.688], [0.633, 3.807, 10.436], [6.209, 0.022, 7.607], [9.515, 0.858, 10.059], [0.701, 8.116, 7.429], [10.209, 9.089, 5.41], [1.022, 6.168, 9.015], [3.908, 3.227, 13.112], [6.171, 10.5, 5.977], [0.667, 1.459, 7.867], [8.833, 6.572, 9.922], [0.552, 5.649, 14.046], [4.166, 6.95, 10.273], [5.818, 1.536, 5.515], [7.659, 10.104, 5.401], [1.819, 3.884, 8.117], [4.148, 8.184, 6.065], [5.887, 1.155, 8.716], [1.2, 8.951, 6.125], [4.926, 4.071, 5.962], [9.696, 1.158, 8.457], [5.078, 9.391, 5.476], [2.331, 3.437, 12.726], [8.188, 4.291, 11.863], [1.77, 10.483, 6.137], [5.759, 2.565, 7.926], [0.382, 8.565, 15.518], [4.381, 2.548, 24.175], [0.38, 9.552, 22.586], [6.896, 7.76, 20.829], [5.891, 5.907, 15.448], [5.599, 9.442, 20.487], [7.047, 7.798, 23.072], [6.866, 9.489, 18.767], [4.383, 6.047, 24.174], [3.238, 0.799, 24.597], [1.392, 9.609, 18.81], [5.68, 7.797, 24.544], [9.015, 6.546, 15.26], [0.383, 6.05, 22.586], [5.631, 9.551, 22.588], [1.572, 7.889, 20.926], [0.428, 4.298, 24.541], [8.157, 2.548, 22.783], [8.159, 6.049, 22.781], [5.483, 5.01, 17.26], [3.94, 9.867, 19.527], [3.71, 3.719, 17.249], [6.836, 4.375, 21.029], [5.535, 5.961, 20.366], [9.611, 0.78, 20.344], [1.656, 0.774, 20.94], [8.487, 4.299, 24.594], [0.146, 5.987, 20.476], [5.628, 2.55, 22.588], [3.239, 7.799, 24.596], [10.015, 3.222, 15.276], [1.668, 6.024, 19.116], [0.378, 2.547, 22.584], [9.632, 2.547, 24.171], [3.236, 4.299, 24.599], [9.13, 5.915, 18.922], [5.678, 4.298, 24.544], [9.635, 9.548, 24.175], [1.495, 2.625, 18.975], [9.632, 6.047, 24.172], [0.431, 0.8, 24.543], [0.034, 2.594, 20.433], [1.796, 4.299, 23.07], [2.909, 9.55, 22.784], [2.056, 9.647, 16.253], [5.631, 6.048, 22.587], [5.397, 9.513, 13.336], [6.773, 1.618, 18.737], [4.341, 4.335, 20.662], [8.489, 0.8, 24.599], [4.383, 9.549, 24.173], [7.046, 0.799, 23.073], [6.523, 6.483, 18.494], [0.225, 9.665, 20.5], [8.024, 7.7, 18.994], [1.603, 4.288, 20.956], [2.906, 2.55, 22.786], [2.91, 6.048, 22.784], [2.841, 4.227, 19.307], [5.679, 0.8, 24.546], [1.795, 0.798, 23.069], [2.792, 7.809, 19.192], [4.151, 5.804, 18.618], [8.158, 9.549, 22.79], [1.798, 7.799, 23.07], [4.373, 7.629, 20.491], [8.489, 7.796, 24.598], [0.43, 7.8, 24.542], [7.045, 4.299, 23.07], [9.61, 4.306, 20.787], [5.795, 2.703, 20.415], [2.636, 0.87, 19.11], [6.972, 0.452, 17.647], [3.884, 2.356, 14.493], [6.382, 7.055, 13.052], [3.509, 10.452, 11.914], [4.648, 4.668, 13.278], [0.593, 0.691, 16.398], [8.365, 4.363, 18.36], [10.116, 4.96, 15.483], [6.373, 0.784, 21.002], [9.774, 1.454, 15.688], [4.404, 2.194, 16.29], [8.363, 0.834, 16.692], [3.065, 0.837, 17.057], [8.746, 8.406, 17.202], [6.562, 3.994, 18.652], [7.165, 9.162, 12.87], [7.4, 4.532, 13.306], [4.092, 2.216, 19.44], [9.259, 8.162, 15.61], [5.617, 0.599, 16.607], [8.382, 4.654, 16.728], [6.088, 5.598, 13.787], [9.591, 7.978, 20.244], [9.293, 3.024, 18.59], [0.613, 5.2, 16.662], [5.901, 3.239, 16.172], [2.933, 8.227, 17.23], [4.582, 2.338, 11.91]]}, "structure_after_r2SCAN": {"cell_angstrom": [10.5, 10.5, 30.0], "elements": "Si O Si O O Si Si O Si O O O O Si O Si O O O O Si O Si O O Si Si Si O O O O Si O O Si O O O Si O O O Si O Si O O O O O O O Si Si O O O O O O O Si Si Si O Si O O Si O O O Hf O O O Hf Hf O Hf O O O O O O O O O O Hf O O O Hf O O O Hf O O O O O Hf O O O Hf O Hf O Hf Hf O Hf O O O O O Hf Hf O Hf Hf O O O Hf O Hf Hf O O Hf O O O Hf O Hf Hf V O O O O O V V O V Nb O O O O Nb O O V O O V O O O O O O", "tags": "0000110001101111111110100001111010101101010011010100110011100000000011001221112122121221222111111121221122212212212212111222111122122112212221111111111111111111111111111111", "positions_angstrom": [[4.75, 7.036, 8.748], [2.42, 5.132, 6.002], [0.911, 1.338, 6.267], [9.968, 1.146, 5.498], [7.918, 8.792, 11.077], [7.556, 5.859, 9.382], [4.015, 5.354, 6.38], [6.361, 6.863, 8.958], [9.177, 10.267, 5.931], [9.955, 7.626, 12.171], [7.75, 0.499, 12.251], [8.077, 5.046, 8.101], [8.409, 9.147, 14.316], [3.906, 1.327, 10.948], [7.272, 4.894, 10.665], [3.947, 9.529, 13.098], [2.968, 4.455, 10.302], [10.124, 0.962, 13.926], [4.504, 0.917, 9.512], [10.302, 8.626, 9.732], [1.611, 4.741, 9.43], [4.184, 5.686, 7.989], [2.863, 7.475, 11.084], [8.884, 2.545, 8.213], [4.571, 6.675, 5.592], [6.017, 2.934, 6.355], [1.333, 4.062, 6.596], [8.213, 1.35, 10.925], [1.682, 6.436, 11.597], [9.692, 5.129, 11.99], [3.357, 8.155, 12.46], [9.097, 10.41, 7.571], [2.083, 3.355, 11.185], [2.568, 8.235, 5.611], [2.381, 1.834, 10.758], [8.727, 3.839, 7.24], [3.215, 9.984, 14.422], [6.991, 1.254, 9.879], [7.56, 3.459, 6.15], [0.289, 6.238, 12.461], [10.188, 4.301, 6.602], [8.517, 2.803, 11.535], [1.618, 2.688, 5.761], [0.97, 7.788, 8.964], [2.229, 8.339, 9.836], [9.245, 7.964, 10.727], [4.386, 8.223, 7.688], [0.69, 3.833, 10.474], [6.209, 0.022, 7.607], [9.512, 0.862, 10.052], [0.701, 8.116, 7.429], [10.209, 9.089, 5.41], [1.018, 6.17, 9.021], [4.101, 3.442, 12.991], [6.171, 10.5, 5.977], [0.667, 1.459, 7.867], [8.828, 6.687, 9.869], [0.708, 5.842, 13.953], [4.196, 6.996, 10.276], [5.818, 1.536, 5.515], [7.659, 10.104, 5.401], [1.819, 3.884, 8.117], [4.148, 8.184, 6.065], [5.887, 1.155, 8.716], [1.2, 8.951, 6.125], [4.926, 4.071, 5.962], [9.696, 1.158, 8.457], [5.078, 9.391, 5.476], [2.489, 3.586, 12.735], [8.298, 4.355, 11.82], [1.77, 10.483, 6.137], [5.759, 2.565, 7.926], [0.775, 8.86, 15.384], [4.962, 2.921, 23.946], [0.962, 9.925, 22.357], [7.463, 8.127, 20.617], [6.159, 6.21, 15.213], [6.131, 9.795, 20.276], [7.628, 8.171, 22.843], [7.314, 9.79, 18.537], [4.965, 6.42, 23.945], [3.819, 1.172, 24.368], [1.879, 10.02, 18.518], [6.261, 8.169, 24.315], [9.397, 6.851, 15.31], [0.964, 6.423, 22.357], [6.213, 9.924, 22.359], [2.15, 8.269, 20.679], [1.009, 4.671, 24.312], [8.738, 2.921, 22.554], [8.741, 6.421, 22.552], [5.995, 5.328, 17.063], [4.444, 10.194, 19.342], [4.189, 4.122, 17.066], [7.428, 4.731, 20.777], [6.088, 6.289, 20.171], [10.173, 1.152, 20.147], [2.22, 1.125, 20.718], [9.069, 4.671, 24.365], [0.701, 6.366, 20.254], [6.21, 2.922, 22.359], [3.82, 8.172, 24.367], [10.18, 3.46, 15.0], [2.198, 6.382, 18.872], [0.959, 2.92, 22.354], [10.214, 2.92, 23.942], [3.818, 4.672, 24.37], [9.68, 6.27, 18.7], [6.26, 4.67, 24.315], [10.217, 9.92, 23.946], [2.046, 2.997, 18.788], [10.213, 6.42, 23.942], [1.012, 1.172, 24.314], [0.586, 2.966, 20.239], [2.377, 4.671, 22.841], [3.49, 9.922, 22.555], [2.404, 9.969, 16.227], [6.213, 6.421, 22.358], [5.568, 9.438, 13.396], [7.395, 1.924, 18.486], [4.891, 4.653, 20.43], [9.071, 1.173, 24.37], [4.964, 9.921, 23.944], [7.627, 1.171, 22.844], [7.114, 6.745, 18.303], [0.783, 10.036, 20.268], [8.558, 8.034, 18.822], [2.156, 4.676, 20.739], [3.488, 2.922, 22.556], [3.491, 6.42, 22.555], [3.368, 4.615, 19.088], [6.26, 1.173, 24.316], [2.377, 1.17, 22.84], [3.395, 8.132, 18.986], [4.693, 6.198, 18.435], [8.739, 9.922, 22.561], [2.379, 8.171, 22.841], [4.958, 7.976, 20.296], [9.07, 8.168, 24.369], [1.011, 8.172, 24.313], [7.626, 4.671, 22.841], [10.166, 4.685, 20.567], [6.356, 3.039, 20.176], [3.19, 1.238, 18.914], [7.44, 0.735, 17.407], [4.268, 2.63, 14.379], [6.702, 7.147, 12.773], [3.863, 10.54, 11.865], [4.806, 4.913, 13.067], [0.974, 1.075, 16.17], [8.817, 4.714, 18.281], [10.361, 5.148, 15.422], [6.926, 1.137, 20.761], [10.151, 1.676, 15.346], [4.839, 2.536, 16.168], [8.746, 1.034, 16.308], [3.479, 1.18, 16.865], [9.234, 8.861, 17.084], [7.004, 4.278, 18.472], [7.33, 9.255, 12.842], [7.527, 4.587, 13.272], [4.7, 2.534, 19.123], [9.654, 8.48, 15.493], [6.017, 0.934, 16.474], [8.72, 4.945, 16.618], [6.28, 5.764, 13.591], [10.156, 8.34, 20.023], [9.747, 3.379, 18.438], [0.974, 5.238, 16.52], [6.352, 3.555, 15.985], [3.456, 8.555, 17.044], [4.691, 2.532, 11.761]]}, "run_times": ["melt and quench of 2 cells with the learned potential PET-MAD, 64 runs (172 atoms): 3,737 to 7,446 s each on 4 vCPUs (AMD EPYC, Intel Xeon).", "r²SCAN relaxation, 128 runs (172 atoms): 113 to 1,363 s each on 16 vCPUs (AMD EPYC, Intel Xeon).", "HSE06 single point, 4 runs (172 atoms): 660 to 1,230 s each on 16 vCPUs (AMD EPYC, Intel Xeon)."]}